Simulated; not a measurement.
{"formula": "SrMgF4", "space_group": "Cmcm", "property": "band gap", "method": {"name": "HSE06, without phonons or spin–orbit coupling, but for the values that name the coupling", "program": "dft"}, "notes": ["HSE06's band edges were sought on its k-mesh, at points where the ground state's bands lie at or near their edges, and where its own levels pointed to a narrower gap. So a place that symmetry doesn't fix is usually taken from those bands, and is only rough.", "Coordinates of k are in the reciprocal axes of the conventional cell.", "The remaining notes are on the crystal's structure and ground state.", "A real form can lie above another if it is made at high pressure or temperature. DFT can also misrank two forms, as r²SCAN puts rutile above anatase, and hcp Co above bcc."], "caution": "The crystal's structure or ground state is in some doubt; see the notes after the results.", "values": {"band_gap_eV": 8.69, "gap_type": "indirect", "valence_top_at": "near k = (0.5, 0.08, 0.25)", "conduction_bottom_at": "Γ", "least_direct_gap_eV": 8.77, "least_direct_gap_at": "Γ", "band_gap_with_spin_orbit_eV": 8.69}, "structure": {"cell": {"a": 4.031, "b": 14.581, "c": 5.511}, "sites": [["Sr", "4c", 0, 0.3358, 0.25], ["Mg", "4c", 0, 0.0904, 0.25], ["F", "4a", 0, 0, 0], ["F", "4c", 0, 0.6, 0.25], ["F", "8f", 0, 0.1873, 0.0014]], "relaxed_in": "r²SCAN", "starting_structure": "a calculated one from the Materials Project"}, "ground_state": {"method": "r²SCAN", "program": "dft", "energy_above_hull_meV_per_atom": 54, "band_gap_eV": 7.36, "magnetic_order": "none"}, "notes_on_the_results": {"notes": ["Spin–orbit coupling doesn't change the gap in r²SCAN on this structure, and so is taken not to change HSE06's.", "The remaining notes are on the crystal's structure and ground state.", "Another structure of this formula, a measured one (COD 2012071) in space group P2_1, lies 38 meV per atom below the crystal."], "on_the_method": {"known_error": "In our tests on 19 halides to which it gave over 6 eV, HSE06 was 2 eV narrower than the measured gap on average."}}, "run_times": {"this_property": ["HSE06 single point with band energies (12 atoms, 36 k-points, bands at 4 k-points): 14 s on 16 vCPUs (AMD EPYC).", "r²SCAN+SOC single point with band energies (12 atoms, 60 k-points, with a search for the band edges over many further k-points): 8 s on 16 vCPUs (AMD EPYC).", "Together these used 5.9 vCPU-minutes.", "Of these, the runs added for a study of the band edges with spin–orbit coupling (methods run: r²SCAN+SOC) used 2.1 vCPU-minutes.", "A calculation may also rest on runs that weren't added for it."]}}